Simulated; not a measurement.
{"formula": "Ag8SnSe6", "space_group": "Pmn2_1", "property": "the gap and the moments in a hybrid functional", "method": {"name": "a hybrid functional, starting from the crystal as relaxed in r²SCAN", "program": "dft", "settings": {"hybrid": "PBE0"}, "run_in": "PBE0", "as_run": ["The DFT code calculated the crystal as relaxed in r²SCAN, with no atom moved, in PBE0, which has 25% exact exchange at every range, with the rest of exchange and correlation from PBE."], "in_general": "Bands and any moments are made self-consistent in the hybrid from the ground state's magnetic order, with atoms held and without spin–orbit coupling. The less a crystal screens, the more exact exchange it needs. In our tests against 125 nonmagnetic solids' measured gaps, HSE06 was mostly nearer where PBE0 gave under 5 eV, which averaged 0.5 too wide. PBE0 was nearer above. Beyond 6.5 eV both fell short. The DFT code gives the levels and the moments, and our own scripts find the band edges among them."}, "notes": ["The DFT code calculated the crystal as relaxed in r²SCAN, with no atom moved, in PBE0, which has 25% exact exchange at every range, with the rest of exchange and correlation from PBE."], "structure": {"cell": {"a": 8.057, "b": 7.843, "c": 11.028}, "sites": [["Ag", "2a", 0, 0.1224, 0], ["Ag", "2a", 0, 0.2096, 0.4288], ["Ag", "4b", 0.2181, 0.6663, 0.0978], ["Ag", "4b", 0.212, 0.612, 0.8244], ["Ag", "4b", 0.1921, 0.0338, 0.2226], ["Sn", "2a", 0, 0.7486, 0.475], ["Se", "2a", 0, 0.3128, 0.2031], ["Se", "2a", 0, 0.5007, 0.6225], ["Se", "2a", 0, 0.7915, 0.9561], ["Se", "2a", 0, 1.0051, 0.613], ["Se", "4b", 0.2405, 0.2538, 0.8479]], "relaxed_in": "r²SCAN", "starting_structure": "a measured one from the Crystallography Open Database"}, "values": {"band_gap_by_PBE0_in_eV": 1.43}, "notes_on_the_results": {"notes": ["Band gap (PBE0): 1.43 eV, direct, at Γ. r²SCAN's own gap is 0.37 eV, and direct."]}, "run_times": {"this_calculation": ["PBE0 single point (30 atoms, 24 k-points): 1.7 min on 32 vCPUs (Intel Xeon).", "PBE0 single point with band energies (30 atoms, 24 k-points, bands at 5 k-points): 1.9 min on 32 vCPUs (AMD EPYC).", "Together these used 1.9 vCPU-hours."]}}